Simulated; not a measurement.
{"formula": "NaMo6Se8", "space_group": "R-3", "property": "electric field gradients and quadrupole couplings", "method": {"name": "r²SCAN", "program": "dft", "known_error": "In our tests on 74 crystals, 83 quadrupole couplings of various elements lay typically 10% from the measured ones, and within 25% four times in five, though small ones can be far off."}, "notes": ["The gradients are for atoms at rest. Vzz is the tensor's principal value of largest size. A coupling is the size of eQVzz/h, for the isotope's tabulated quadrupole moment Q (Stone, IAEA, INDC(NDS)-0833, 2021). A site's number counts its element's sites in the structure's order."], "caution": "Some of these results are doubtful; see the notes after them.", "structure": {"cell": {"a": 9.705, "c": 11.82}, "sites": [["Na", "3a", 0, 0, 0], ["Mo", "18f", 0.0142, 0.1646, 0.406], ["Se", "6c", 0, 0, 0.2365], ["Se", "18f", -0.0088, 0.6262, 0.7491]], "relaxed_in": "r²SCAN", "starting_structure": "a measured one from the Crystallography Open Database"}, "values": {"sites": {"Na": {"Vzz_1e21_V_per_m2": -1.18, "asymmetry": 0.0, "Vzz_axis": "along c (towards a neighbouring Se)", "isotope": "23Na", "quadrupole_coupling_size_MHz": 2.98, "highest_NQR_line_MHz": 1.49}, "Mo": {"Vzz_1e21_V_per_m2": 2.3, "asymmetry": 0.97, "isotope": "95Mo", "quadrupole_coupling_size_MHz": 1.22, "highest_NQR_line_MHz": 0.325}, "Se1": {"Vzz_1e21_V_per_m2": -3.41, "asymmetry": 0.0}, "Se2": {"Vzz_1e21_V_per_m2": -7.72, "asymmetry": 0.93}}}, "ground_state": {"method": "r²SCAN", "program": "dft", "energy_above_hull_meV_per_atom": 20, "magnetic_order": "none"}, "notes_on_the_results": {"notes": ["At Mo, Se1 and Se2, a coarser mesh of k-points may change the gradient by up to a quarter, or by 0.04 × 10²¹ V/m² where it is small.", "Where the asymmetry is near 1, Vzz's sign and axis say little."]}, "run_times": {"this_property": ["r²SCAN single point with electric field gradients, 2 runs (15 atoms): 12 s (250 k-points) and 26 s (648 k-points) on 16 vCPUs (AMD EPYC)."]}}